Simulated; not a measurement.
{"formula": "CaMn2O4", "space_group": "Pbcm", "property": "the elastic constants, and the bulk, shear and Young's moduli, in a hybrid", "method": {"name": "small strains in a hybrid, starting from the crystal as relaxed in PBE0", "program": "dft", "run_in": "PBE0", "as_run": ["The DFT code strained the relaxed crystal in PBE0. Its stresses aren't corrected for its coarse k-mesh, since we make no such correction for a magnetic insulator."], "by_quantity": ["bulk modulus: PBE0, Hill's mean"], "in_general": "The crystal is strained slightly along each independent direction, in the hybrid that relaxed it and its own magnetic order. Each cell's atoms are relaxed on a coarse k-mesh, and r²SCAN's change of stress on a fine one corrects for that, except in a magnetic or correlated insulator, or where a strain nearly closes r²SCAN's gap. The moduli are Hill's means at 0 K. The DFT code relaxes the crystal and each strained cell's atoms, and gives the stresses. Our own scripts combine them and fit the constants."}, "notes": ["The DFT code strained the relaxed crystal in PBE0. Its stresses aren't corrected for its coarse k-mesh, since we make no such correction for a magnetic insulator."], "values": {"bulk_modulus_in_GPa": 119, "shear_modulus_in_GPa": 78, "Young's_modulus_in_GPa": 193}, "structure": {"cell": {"a": 3.172, "b": 9.988, "c": 9.655}, "sites": [["Ca", "4d", 0.1728, 0.1493, 0.25], ["Mn", "8e", 0.3035, 0.612, 0.5684], ["O", "4c", 0.0746, 0.25, 0], ["O", "4d", 0.316, 0.8171, 0.25], ["O", "8e", 0.307, 0.5282, 0.1073]], "relaxed_in": "PBE0", "starting_structure": "a measured one from the Crystallography Open Database"}, "notes_on_the_results": {"notes": ["Elastic constants in GPa (atoms relaxed under strains of about 1%, x along a and y in the plane of a and b): C₁₁ = 183, C₁₂ = 43.9, C₁₃ = 55.6, C₂₂ = 216, C₂₃ = 99.0, C₃₃ = 321, C₄₄ = 101, C₅₅ = 61.4, C₆₆ = 66.7.", "A polycrystal, by Hill's mean: bulk modulus 119 GPa, shear modulus 78.4 GPa, Young's modulus 193 GPa, Poisson's ratio 0.23."]}, "run_times": {"this_calculation": ["PBE0 relaxation in a fixed cell for the elastic constants, 7 runs (56 atoms, 8 k-points, spin-polarised): from 67 s (3 steps) to 3.6 min (5 steps) on 32 vCPUs, summing to 16 min."]}}